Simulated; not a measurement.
{"formula": "Cr2FeIr", "space_group": "Immm", "property": "optical response and colour of a metal", "method": {"name": "r²SCAN", "program": "dft", "known_error": "In our tests on 21 metals, its reflectance near 633 nm missed the measured one by 4 percentage points in the median, but by 19 to 28 in copper, TiN and AuAl₂, and in an earlier test by 38 in VN."}, "notes": ["The spectrum is that of independent particles, without local fields or spin–orbit coupling. The free electrons' damping isn't calculated, but taken as 0.1 eV. The transitions between bands are smeared by 0.1 eV, and their lifetimes, which would smooth peaks and dips, are left out.", "A reflectance is a flat surface's at normal incidence, and the colour is that of its mirror reflection in daylight. They and ε are means over polarisations. The film is free-standing and has that mean ε, and the sunlight is AM1.5G. The sphere is far smaller than the wavelength, and a value for a range is a mean over photon energy.", "These are the figures of the magnetic order that is given, and can change much with that order. The plasma energy and colour can be far off if the moments are false.", "The lowest plasmon is taken as the first energy at which ε₁ rises through zero with an ε₂ under 2, or under 5 if that zero is sharp. The strongest peak of energy loss can lie far higher. Over 8 eV ε₁ often grazes zero, so the plasmon can be many eV wide, and another zero could have counted. Its energy hasn't been tested against measurement.", "The remaining notes are on the crystal's structure and ground state.", "r²SCAN puts the magnetic metals Cr, Fe and Co too low in energy beside many of their compounds, so one that has been made can seem unstable, most of all where that element is among its competing phases.", "r²SCAN can give a metal moments that are too large, or that the real one lacks, and can choose the wrong order.", "r²SCAN's large moments on Cr made several metals' volumes over 5% too large in our tests."], "values": {"unscreened_plasma_energy_of_free_electrons_eV": 3.89, "least_unscreened_plasma_energy_over_polarisations_eV": 2.61, "polarisation_of_plasmon_and_onset": "along a", "lowest_plasmon_eV": 12.17, "interband_onset_eV": null, "reflectance_percent": {"450 nm": 61, "550 nm": 62, "633 nm": 58, "650 nm": 58}, "permittivity_at_633_nm": {"ε1": 4.5, "ε2": 31}, "interband_ε2": {"0.5 eV": 53, "0.75 eV": 53, "1 eV": 45, "1.25 eV": 40, "1.5 eV": 40, "2 eV": 31, "3 eV": 23, "5 eV": 8.7}, "colour_CIELAB": {"L*": 82, "a*": -1, "b*": -1, "C*": 1}, "sunlight_absorbed_by_an_opaque_piece_percent": 38, "daylight_through_a_10_nm_film_percent": 13, "width_of_hyperbolic_range_eV": 0.0, "absorption_of_a_small_sphere_in_water_um2_per_um3": {"400 to 700 nm": 9.2, "700 to 1350 nm": 3.5}, "mean_interband_ε2_from_800_to_2500_nm": 46}, "structure": {"cell": {"a": 3.545, "b": 3.777, "c": 7.945}, "sites": [["Cr", "4i", 0, 0, 0.2439], ["Fe", "2b", 0, 0.5, 0.5], ["Ir", "2d", 0.5, 0, 0.5]], "relaxed_in": "r²SCAN", "starting_structure": "a calculated one from the Alexandria database"}, "ground_state": {"method": "r²SCAN", "program": "dft", "energy_above_hull_meV_per_atom": 101, "magnetic_order": "antiferromagnetic"}, "notes_on_the_results": {"notes": ["The free electrons' plasma energy is 3.89 eV (4.8 along a, 3.9 along b and 2.6 along c). The plasmon is given for light polarised along a, where the crystal conducts best. That polarisation's ε₁ first rises through zero at 1.54 eV, but with an ε₂ of 30 that is too damped to count as a plasmon. The lowest zero that is sharp, or has little loss, is the plasmon at 12.17 eV.", "For light polarised along a, the ε₂ of the transitions between bands is already over 1 at 0.3 eV, the lowest energy that is looked at, so no onset is given. A clear window, in which it stays under 1 just above the plasmon, is looked for only where the plasmon lies under 5 eV.", "At 633 nm, depending on the polarisation, it reflects 52% along a, 61% along b and 61% along c, a contrast of 9 points.", "The absorption of a small sphere of it in water has no strong, clear peak between 0.5 and 5 eV, but rises to 57 μm² per μm³ by 5 eV. The sphere's plasmon needs ε₁ near −3.5 and a small ε₂.", "From 0.3 eV, the lowest energy that is looked at, to 1.54 eV, ε₁ is negative for one polarisation and positive for another, and that is the widest of several such stretches. But to count as hyperbolic it has to be larger in size than ε₂ in both, and no such range is 0.05 eV wide. Within that stretch it comes nearest at 0.48 eV, where ε is −65 + 75i along a, −20 + 46i along b and 42 + 76i along c.", "The remaining notes are on the crystal's structure and ground state.", "The crystal's relaxation began in space group I4/mmm with 4 atoms in the primitive cell, and didn't keep that symmetry."]}, "run_times": {"this_property": ["r²SCAN single point with independent-particle optics (8 atoms, 784 k-points, 196-point k-mesh for the optics, 137 bands, k·p interpolation between the k-points, spin-polarised): 56 s on 16 vCPUs (AMD EPYC)."]}}